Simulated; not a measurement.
{"material": "Ni₁₃In₉ with Au on 4 of 13 Ni sites and Sb on 3 of 9 In sites", "family": "alloyed compounds of solder joints and wire bonds", "design": {"compound": "Ni13In9", "pad_additive": "Au", "pad_percent": 30, "solder_additive": "Sb", "solder_percent": 30}, "formula": "Ni9Au4In6Sb3", "started_from": "a structure of the plain compound from a list of calculated crystals, which a learned potential may have relaxed", "space_group_of_that_start": "C2/m", "method": "r²SCAN, at 0 K, with the cell and atoms relaxed and without spin–orbit coupling", "check_against_measurements": {"summary": "For plain compounds the change of volume passed its check against diffraction, where differences between two missed by 1.6 percentage points (root mean square, 106 crystals), or 2.1 for those of Fe and Co (19). So did an additive's effect on it in alloys without Fe or Co, missing by 0.8 in 10 series. The heat was compared with calorimetry on 52 crystals, and on 11 additions, whose effects it missed by 3.7 kJ for each mole of atoms, against a bar of 2.5, and the energy above rivals is unchecked.", "properties": {"change of volume": {"bar": "missed, with an error in an additive's effect of 1.01 percentage points in alloys with Fe or Co, the only ones that missed, against a bar of 1 and 1.7 for predicting no change", "least_change_taken_as_resolved": "2.2 percentage points"}, "heat of reaction": {"bar": "missed, with an error in a change of 11 kJ for each mole of atoms, against a bar of 8 and 27 for predicting no change", "least_change_taken_as_resolved": "11.1 kJ/mol of atoms"}}}, "warnings": "The compound is in the lowest of the ordered structures that were tried, which isn't always the one that is known, and it may form only when hot or under pressure. Most measured compounds of Cu, Ni, Fe and Co give out more heat than is calculated, so a positive heat needn't mean that one doesn't form. The rivals are the elements and a list of binary compounds, calculated in the same way, with no solid solutions or ternary compounds. Phonons aren't tested.", "volume_change_on_forming_from_the_solid_elements_percent": -13.9, "heat_of_formation_kJ_per_mole_of_atoms": -10.96, "energy_above_its_rivals_kJ_per_mole_of_atoms": 8.56, "rivals_lowest_mixture_by_shares_of_the_atoms": {"Ni": 0.121, "Au3In2": 0.303, "NiIn": 0.303, "NiSb": 0.273}, "largest_move_of_an_atom_on_relaxing_angstrom": 0.53, "largest_strain_of_the_cells_shape_percent": 2.0, "passes_the_test_of_stability": true, "test_of_stability": "On relaxing, no atom moves by over 0.6 Å and the cell's shape strains by at most 12%. The crystal also lies at most 5 kJ for each mole of atoms above its rivals, or, if the compound without additives already lies above its own rivals, at most 5 kJ more than that.", "volume_cubic_angstrom_per_atom": 16.33, "density_g_per_cm3": 10.956, "structure_before_relaxing": {"cell_angstrom": [[6.9365, 0.0, 0.0], [-1.5024, 6.7718, 0.0], [-2.7231, -3.381, 7.643]], "symbols": ["In", "In", "In", "Sb", "Sb", "Sb", "In", "In", "In", "Ni", "Au", "Au", "Ni", "Ni", "Ni", "Ni", "Ni", "Ni", "Ni", "Ni", "Au", "Au"], "fractional_positions": [[0.02188, 0.75256, 0.1928], [0.55794, 0.82403, 0.38197], [0.95373, 0.71295, 0.66668], [0.44024, 0.17093, 0.1928], [0.04627, 0.28705, 0.33332], [0.5, 0.5, 0.0], [0.97812, 0.24744, 0.8072], [0.55976, 0.82907, 0.8072], [0.44206, 0.17597, 0.61803], [0.2183, 0.45364, 0.1564], [0.5, 0.5, 0.5], [0.22005, 0.45583, 0.67587], [0.70276, 0.93809, 0.1564], [0.77995, 0.54417, 0.32413], [0.23508, 0.73508, 0.5], [0.241, 0.73935, 0.98035], [0.29724, 0.06191, 0.8436], [0.759, 0.26065, 0.01965], [0.7817, 0.54636, 0.8436], [0.76492, 0.26492, 0.5], [0.0, 0.0, 0.0], [-0.0, -0.0, 0.5]]}, "structure_after_relaxing": {"cell_angstrom": [[6.9921, -0.0667, 0.0735], [-1.5788, 6.8368, -0.0425], [-2.6326, -3.4086, 7.5171]], "symbols": ["In", "In", "In", "Sb", "Sb", "Sb", "In", "In", "In", "Ni", "Au", "Au", "Ni", "Ni", "Ni", "Ni", "Ni", "Ni", "Ni", "Ni", "Au", "Au"], "fractional_positions": [[0.03242, 0.71171, 0.17852], [0.55296, 0.83211, 0.38346], [0.9804, 0.71128, 0.67504], [0.46065, 0.14925, 0.17527], [0.00252, 0.31566, 0.29791], [0.52135, 0.52943, 0.01437], [0.96945, 0.27962, 0.83262], [0.52597, 0.84989, 0.81372], [0.4653, 0.16145, 0.63421], [0.28482, 0.43027, 0.17525], [0.53183, 0.51967, 0.52496], [0.20535, 0.43423, 0.66045], [0.71718, 0.94567, 0.16513], [0.76183, 0.53594, 0.31824], [0.23713, 0.72107, 0.48451], [0.26807, 0.73758, 0.99413], [0.27908, 0.12083, 0.85927], [0.70357, 0.26104, 0.00479], [0.76982, 0.54503, 0.84401], [0.75292, 0.25158, 0.4843], [-0.02151, -0.02111, -0.01316], [-0.00103, -0.02227, 0.493]]}, "additives_sites": "One ordered arrangement, the lowest that the learned potential PET-MAD found on relaxing candidates. It also gave the starting volume.", "run_times": ["search of arrangements with the learned potential PET-MAD (22 atoms): 121 s on 16 vCPUs (AMD EPYC).", "r²SCAN relaxation of the cell, 2 runs (22 atoms): 1,386 to 2,526 s each on 16 vCPUs (AMD EPYC, Intel Xeon).", "r²SCAN bands in the DFT code (22 atoms): 297 s on 16 vCPUs (Intel Xeon)."]}